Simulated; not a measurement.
{"formula": "C4H9Cl3Sn", "space_group": "P2_1/m", "property": "Bader charges", "method": {"name": "r²SCAN+rVV10, with Bader's analysis of the density", "program": "our DFT code", "known_error": "In our tests on over 100 crystals, our DFT code's and VASP's mean charges of an element differed by 0.01 e in the median, and by about 0.3 e at most, in perchlorates, where our DFT code's match a calculation with all the electrons."}, "notes": ["Sites are numbered by element in the order of the structure's list, and are given only where an element's atoms differ by 0.05 e or more.", "A Bader charge is not an oxidation state: in a salt it's usually smaller, and in an alloy it also counts how the atoms share the space.", "Our own script averages the atoms' charges, and gives any maximum of the density on a bond between two like atoms of a non-metal or metalloid to those atoms.", "The values leave out spin–orbit coupling.", "The remaining notes are on the crystal's structure and ground state.", "In a crystal of molecules, the gap in r²SCAN+rVV10 was typically 35 to 45% narrower than by G₀W₀ in our tests."], "structure": {"cell": {"a": 6.172, "b": 9.932, "c": 7.676, "beta": 112.59}, "sites": [["Sn", "2e", 0.0711, 0.25, 0.0025], ["C", "2e", 0.0451, 0.25, 0.7062], ["C", "2e", 0.7859, 0.25, 0.5802], ["C", "4f", 0.171, 0.1235, 0.6845], ["H", "2e", 0.772, 0.25, 0.4335], ["H", "4f", 0.0873, 0.0314, 0.7048], ["H", "4f", 0.1659, 0.1229, 0.54], ["H", "4f", 0.305, 0.6605, 0.4006], ["H", "4f", 0.3548, 0.1221, 0.7806], ["Cl", "2e", 0.7325, 0.25, 0.0727], ["Cl", "4f", 0.2821, 0.0679, 0.1893]], "relaxed_in": "r²SCAN+rVV10", "starting_structure": "a measured one from the Crystallography Open Database"}, "values": {"mean_charges_e": {"Sn": 1.78, "C": -0.09, "H": 0.04, "Cl": -0.59}, "charges_of_unlike_sites_e": {"C1": -0.23, "C2": -0.04, "C3": -0.04}, "mean_basin_volumes_Å3": {"Sn": 17.0, "C": 9.6, "H": 6.9, "Cl": 32.9}}, "ground_state": {"method": "r²SCAN+rVV10", "program": "our DFT code", "energy_above_hull_meV_per_atom": 38, "magnetic_order": "none"}, "notes_on_the_results": {"notes": ["The remaining notes are on the crystal's structure and ground state.", "Its volume ends 5% smaller than in the measured structure from which it began. The calculation leaves out thermal and zero-point expansion."]}, "run_times": {"this_property": ["Our DFT code, r²SCAN+rVV10 single point with Bader charges (34 atoms, 108 k-points): 17 s on 16 vCPUs (AMD EPYC)."]}}